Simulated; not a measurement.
{"formula": "C12H6KN4O2S", "space_group": "P2_1/m", "property": "relaxed structure and formation energy", "method": {"name": "r²SCAN+rVV10", "program": "dft", "known_error": "On molecular and organic crystals with hydrogen in our tests, none with a Hubbard U, it put 14 formation energies 0.1 eV per atom below their measured enthalpies, and made volumes 5% too small, on average. Its competing phases and elements may have used any of our builds. Put on one zero, their energies agreed within 0.13 meV per atom in nine of ten, but about one magnetic run in fifty ended in another state."}, "notes": ["A learned potential took the relaxation's first steps, and DFT finished it. No distortion of lower symmetry was looked for, except any that an order of spins or orbitals brings, so the crystal may be unstable against one.", "The formation energy leaves out zero-point energy, which matters with so much hydrogen.", "An organic compound can lie far above the hull and still keep, since its bonds change only over high barriers.", "The groups are judged by their atoms' distances, and leave out bonds to metals.", "A label such as C1 counts that element's sites, in the structure's order.", "The formation energy is relative to bcc K, graphite, O₂ molecules, N₂ molecules, H₂ molecules and orthorhombic S₈.", "Our list of phases has no other structure of this formula, so none was compared.", "Its gap is called direct or indirect in the zone of the magnetic cell, which is twice as large as the crystal's primitive cell and folds its bands.", "r²SCAN+rVV10 can choose the wrong magnetic order, or give one to a crystal that really has none."], "caution": "Some of these results are doubtful; see the notes after them.", "values": {"formation_energy_eV_per_atom": -0.159, "energy_above_hull_meV_per_atom": 251, "cohesive_energy_eV_per_atom": 5.37, "band_gap_eV": 0.55, "gap_is_direct": false, "least_direct_gap_eV": 0.57, "density_g_per_cm3": 1.81, "volume_Å3_per_atom": 10.94, "magnetic_order": "antiferromagnetic", "kind_of_order_is_decided_in_this_method": true, "net_moment_μB_per_formula_unit": 0.0, "covalent_groups_of_non_metals_per_formula_unit": {"C12H6N4O2S": 1}, "dimensions_of_bonding": 2, "is_polar": false, "nearest_neighbours_Å": {"C–H": 1.08, "C–N": 1.33, "C–C": 1.37, "O–S": 1.46, "K–O": 2.73}, "neighbours": {"K": "4 O (2 at 2.73 and 2 at 2.90 Å) and 4 N (1 at 2.75, 1 at 2.83 and 2 at 3.32 Å) [1 more N at 3.81 Å]", "C1 and C5": "1 H at 1.09 Å, 1 N at 1.33 Å and 1 C at 1.40 Å (N–C–C 124°)", "C2, C4, C8 and C11": "1 H at 1.08 Å and 2 C at 1.37 to 1.40 Å (C–C–C 118 to 119°)", "C3, C6, C10 and C12": "1 N at 1.33 to 1.34 Å and 2 C at 1.42 to 1.47 Å", "C7 and C9": "3 C at 1.40 to 1.43 Å", "O": "1 S at 1.46 Å and 2 K at 2.73 and 2.90 Å", "N1 and N2": "2 C at 1.33 to 1.34 Å (119° apart) and 1 K at 2.75 to 2.83 Å", "N3": "1 C at 1.34 Å, 1 S at 1.65 Å (C–N–S 105°) and 2 K at 3.32 Å", "N4": "1 C at 1.33 Å and 1 S at 1.64 Å (C–N–S 105°)", "H1, H2, H3, H4, H5 and H6": "1 C at 1.08 to 1.09 Å", "S": "2 O at 1.46 Å (112° apart) and 2 N at 1.64 and 1.65 Å"}, "shortest_distances_of_other_pairs_Å": {"K–S": 3.29, "K–C": 3.56}, "lowest_mixture_of_other_formulas": [{"formula": "C", "share_of_atoms": 0.397}, {"formula": "C3H6N6", "space_group": "P2_1/c", "share_of_atoms": 0.321, "formation_energy_eV_per_atom": -0.23}, {"formula": "K2SO4", "space_group": "Pnma", "share_of_atoms": 0.135, "formation_energy_eV_per_atom": -2.098, "structure_is_from": "the Materials Project"}, {"formula": "(NH4)2S", "space_group": "Fm-3m", "share_of_atoms": 0.123, "formation_energy_eV_per_atom": -0.377, "structure_is_from": "OQMD"}, {"formula": "(NH4)2S5", "space_group": "P2_1/c", "share_of_atoms": 0.024, "formation_energy_eV_per_atom": -0.3, "structure_is_from": "the Materials Project"}], "energy_above_that_mixture_meV_per_atom": 251}, "structure": {"cell": {"a": 9.536, "b": 6.463, "c": 9.754, "beta": 108.87}, "sites": [["K", "2e", 0.1414, 0.25, 0.1311], ["C", "2e", 0.2419, 0.25, 0.53], ["C", "2e", 0.3177, 0.25, 0.6791], ["C", "2e", 0.458, 0.25, 0.4734], ["C", "2e", 0.4701, 0.25, 0.7252], ["C", "2e", 0.5114, 0.25, 0.1214], ["C", "2e", 0.5313, 0.25, 0.3625], ["C", "2e", 0.5439, 0.25, 0.6221], ["C", "2e", 0.6648, 0.25, 0.1506], ["C", "2e", 0.688, 0.25, 0.4029], ["C", "2e", 0.7018, 0.25, 0.6625], ["C", "2e", 0.7538, 0.25, 0.2936], ["C", "2e", 0.7738, 0.25, 0.5532], ["O", "4f", 0.0421, 0.0634, 0.8456], ["N", "2e", 0.309, 0.25, 0.4298], ["N", "2e", 0.4461, 0.25, 0.2229], ["N", "2e", 0.7954, 0.25, 0.7985], ["N", "2e", 0.9214, 0.25, 0.6052], ["H", "2e", 0.1217, 0.25, 0.492], ["H", "2e", 0.2558, 0.25, 0.7546], ["H", "2e", 0.4367, 0.25, 0.0101], ["H", "2e", 0.5358, 0.25, 0.8387], ["H", "2e", 0.7127, 0.25, 0.0638], ["H", "2e", 0.8734, 0.25, 0.3229], ["S", "2e", 0.9616, 0.25, 0.7813]], "relaxed_in": "r²SCAN+rVV10", "before_relaxation": {"source": "a measured one from the Crystallography Open Database", "space_group": "P2_1/m", "cell": {"a": 9.55, "b": 6.606, "c": 9.78, "beta": 108.64}, "sites": [["K", "2e", 0.1394, 0.25, 0.1286], ["C", "2e", 0.2371, 0.25, 0.5253], ["C", "2e", 0.3114, 0.25, 0.6711], ["C", "2e", 0.4536, 0.25, 0.4691], ["C", "2e", 0.4622, 0.25, 0.7188], ["C", "2e", 0.5113, 0.25, 0.1215], ["C", "2e", 0.5285, 0.25, 0.3589], ["C", "2e", 0.5364, 0.25, 0.616], ["C", "2e", 0.6636, 0.25, 0.1502], ["C", "2e", 0.6847, 0.25, 0.3999], ["C", "2e", 0.6949, 0.25, 0.6576], ["C", "2e", 0.7506, 0.25, 0.2931], ["C", "2e", 0.7672, 0.25, 0.5497], ["O", "4f", 0.0312, 0.0692, 0.8414], ["N", "2e", 0.3042, 0.25, 0.4237], ["N", "2e", 0.4439, 0.25, 0.2197], ["N", "2e", 0.7858, 0.25, 0.794], ["N", "2e", 0.915, 0.25, 0.6027], ["H", "2e", 0.1322, 0.25, 0.4946], ["H", "2e", 0.2581, 0.25, 0.7383], ["H", "2e", 0.4511, 0.25, 0.0231], ["H", "2e", 0.5156, 0.25, 0.8191], ["H", "2e", 0.7059, 0.25, 0.0745], ["H", "2e", 0.8552, 0.25, 0.3179], ["S", "2e", 0.9526, 0.25, 0.7776]]}}, "measured": ["Measured at 173 K: a = 9.550 Å, b = 6.606 Å, c = 9.780 Å and β = 108.64° (Inorganic Chemistry, 2011; COD 4327047). The relaxed volume is 2.7% smaller. In the measured cell, the relaxed fractional coordinates put every atom but H within 0.11 Å of its measured place, and every H within 0.23 Å. A measured place of H is often rough, above all where it was found with X-rays, which hardly see H and put it too near the atom that it is bonded to."], "notes_on_the_results": {"notes": ["The hull is built from a list of measured and predicted phases of these elements, in the same method. Most of those were relaxed by a learned potential and then loosely by DFT, which in a few left the potential's cell as it was. Unlike the crystal, the competing phases and elements weren't searched for opposed orders of spins that no one atom holds, which could lower some of them.", "The strongest bonds, judged by their lengths, form layers, and the shortest contact between those is H–H at 2.17 Å. Between atoms other than H it is C–N at 3.37 Å.", "Each spin is spread over several atoms or lies between them. The spin density's absolute value adds up to 1.32 μB per formula unit, and the moments within atomic spheres, without their signs, to 0.48. The state that counts as parallel spins has a net moment of 1.00 μB per formula unit, though part of that state's own spin density is opposed, so that its absolute value adds up to 1.33.", "Where a spin is spread over several atoms, as here, the gap in r²SCAN+rVV10 was typically about half of HSE06's in our tests."]}, "run_times": {"relaxation_and_ground_state": ["The learned potential PET-MAD, first guess at the structure, which DFT may not use (52 atoms): 30 s on 4 vCPUs (AMD EPYC).", "r²SCAN+rVV10 single point, 9 runs: from 8 s (52 atoms, 24 k-points, light settings) to 15 min (104 atoms, 36 k-points, spin-polarised) on 16 vCPUs, summing to 27 min.", "r²SCAN+rVV10 single point, 23 runs (spin-polarised, light settings): from 20 s (52 atoms, 12 k-points) to 2.0 min (104 atoms, 6 k-points) on 4 vCPUs (Intel Xeon), summing to 20 min.", "r²SCAN+rVV10 relaxation, 7 runs: from 26 s (52 atoms, 36 k-points, spin-polarised, 2 steps) to 1.7 min (104 atoms, 36 k-points, spin-polarised, 2 steps) on 16 vCPUs, summing to 6.0 min.", "r²SCAN+rVV10 single point with band energies, 2 runs (104 atoms, 36 k-points, spin-polarised): 77 s (bands at 26 k-points) and 3.2 min (bands at 55 k-points) on 16 vCPUs (Intel Xeon).", "Together these used 11 vCPU-hours."]}}